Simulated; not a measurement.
{"formula": "KLiScCl5", "space_group": "C2/c", "property": "effective masses", "method": {"name": "r²SCAN+rVV10 without spin–orbit coupling or phonons, as the bare bands' conductivity masses, averaged over each edge's carriers at 300 K", "program": "The DFT code and BoltzTraP2 26.3.1"}, "notes": ["A carrier's mass is the harmonic mean over directions.", "The distance to the next band is the least at one k-point, among the states within 0.1 eV of the edge.", "Values are capped at 50 mₑ. A heavier mass is only rough, and the interpolation's noise can make it far too light.", "The remaining notes are on the crystal's structure and ground state.", "The gap of a halide in r²SCAN+rVV10 is typically 25 to 35% too narrow, by our tests."], "caution": "Some of these results are doubtful; see the notes after them.", "values": {"electron_mass_mₑ": 3.0, "electron_masses_by_direction_mₑ": {"at 2° from c": 1.1, "at 2° from the normal to the bc plane": 10, "along b": "over 50"}, "electron_density_of_states_mass_mₑ": 5.0, "effective_density_of_conduction_states_at_300_K_per_cm3": 2.8e+20, "conduction_bottom_at": "Γ", "distance_to_the_next_conduction_band_eV": 0.06, "hole_mass_mₑ": 4.9, "hole_masses_by_direction_mₑ": {"at 5° from the normal to the bc plane": 3.6, "along b": 4.4, "at 5° from c": 9.4}, "hole_density_of_states_mass_mₑ": 6.1, "effective_density_of_valence_states_at_300_K_per_cm3": 3.8e+20, "valence_top_at": "Γ", "distance_to_the_next_valence_band_eV": 0.01}, "structure": {"cell": {"a": 8.258, "b": 11.453, "c": 9.338, "beta": 110.92}, "sites": [["K", "4e", 0, 0.3502, 0.25], ["Li", "4e", 0, 0.6876, 0.25], ["Sc", "4a", 0, 0, 0], ["Cl", "4e", 0, 0.0776, 0.25], ["Cl", "8f", 0.1102, 0.1953, 0.6037], ["Cl", "8f", 0.1968, 0.4329, 0.942]], "relaxed_in": "r²SCAN+rVV10", "starting_structure": "a calculated one from the Alexandria database"}, "ground_state": {"method": "r²SCAN+rVV10", "program": "dft", "energy_above_hull_meV_per_atom": 28, "magnetic_order": "none"}, "notes_on_the_results": {"notes": ["Electrons, whose edge lies at Γ: 1.14 mₑ at 2° from c, 10.4 at 2° from the normal to the bc plane and 59 along b, with a harmonic mean of 3.04. Their density-of-states mass, with all bands and valleys, is 5.05 mₑ. At the edge's own wavevector, the next band lies 0.13 eV higher. Among the states within 0.1 eV of the edge, that vertical distance falls to about 0.06 eV."], "on_the_method": {"known_error": "We have no test on bands as narrow as its electrons' and holes', whose masses depend strongly on the functional, and whose real carriers often hop as small polarons."}}, "run_times": {"this_property": ["r²SCAN+rVV10 single point with band energies, 5 runs (16 atoms, 24 k-points): from 11 s (bands at 44 k-points) to 47 s (bands at 320 k-points) on 16 vCPUs (Intel Xeon), summing to 2.2 min.", "r²SCAN+rVV10 single point with band energies (16 atoms, 24 k-points, bands at 1 k-point): 13 s on 4 vCPUs (Intel Xeon).", "BoltzTraP2, band interpolation and Boltzmann transport (16 atoms, 15 bands, 554 irreducible k-points): 7 s on 4 vCPUs (Intel Xeon).", "Together these used 37 vCPU-minutes."]}}